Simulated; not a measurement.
{"formula": "Ni5Ga3Ge2", "space_group": "Cmcm", "property": "relaxed structure and formation energy", "method": {"name": "r²SCAN", "program": "dft", "known_error": "On alloys and other crystals with few anions or none in our tests, it missed measured formation enthalpies by 0.05 eV per atom and volumes by 1.5% on average. Its competing phases and elements may have used one too. Put on one zero, their energies agreed within 0.13 meV per atom in nine of ten, but about one magnetic run in fifty ended in another state."}, "notes": ["A learned potential took the relaxation's first steps, and DFT finished it. No distortion of lower symmetry was looked for, except any that an order of spins or orbitals brings, so the crystal may be unstable against one.", "The hull is built from a list of measured and predicted phases of these elements, in the same method. Most of those were relaxed by a learned potential and then loosely by DFT, which in a few left the potential's cell as it was.", "In our tests the cohesive energies of 22 transition metals missed by 0.4 eV per atom on average, and a compound carries its elements' errors in proportion.", "The states at the Fermi level are averaged over about 0.1 eV.", "A label such as Ni1 counts that element's sites, in the structure's order.", "The formation energy is relative to ferromagnetic fcc Ni, α-Ga and diamond Ge.", "Our list of phases has no other structure of this formula, so none was compared."], "values": {"formation_energy_eV_per_atom": -0.345, "energy_above_hull_meV_per_atom": 3, "cohesive_energy_eV_per_atom": 4.3, "band_gap_eV": 0.0, "states_at_fermi_level_per_eV_per_atom": 0.36, "unenhanced_sommerfeld_coefficient_mJ_per_K2_per_mol_of_atoms": 0.85, "density_g_per_cm3": 8.42, "volume_Å3_per_atom": 12.78, "magnetic_order": "none", "dimensions_of_bonding": 3, "is_polar": false, "nearest_neighbours_Å": {"Ni–Ga": 2.39, "Ni–Ge": 2.41}, "neighbours": {"Ni1": "4 Ge (2 at 2.43 and 2 at 2.48 Å), 2 Ga at 2.52 Å and 4 Ni (2 at 2.52 and 2 at 2.53 Å)", "Ni2 and Ni3": "4 Ga at 2.39 to 2.58 Å, 3 Ge at 2.41 to 2.70 Å and 4 Ni at 2.52 to 2.62 Å", "Ga1": "6 Ni (2 at 2.40 and 4 at 2.43 Å), 2 Ge at 2.80 Å and 4 Ga at 2.81 Å", "Ga2": "6 Ni at 2.39 to 2.58 Å, 4 Ga (2 at 2.78 and 2 at 2.81 Å) and 1 Ge at 3.04 Å", "Ge1": "8 Ni (4 at 2.41, 2 at 2.48 and 2 at 2.62 Å), 1 Ge at 3.03 Å and 2 Ga at 3.04 Å", "Ge2": "8 Ni (6 at 2.43 and 2 at 2.70 Å) and 2 Ga at 2.80 Å"}, "lowest_mixture_of_other_formulas": [{"formula": "Ni2Ga3", "space_group": "P-3m1", "share_of_atoms": 0.5, "formation_energy_eV_per_atom": -0.426, "structure_is_from": "the Materials Project"}, {"formula": "Ni3Ge2", "space_group": "Pnma", "share_of_atoms": 0.5, "formation_energy_eV_per_atom": -0.271, "structure_is_by_analogy": true}], "energy_above_that_mixture_meV_per_atom": 3}, "structure": {"cell": {"a": 3.863, "b": 11.987, "c": 11.041}, "sites": [["Ni", "4c", 0, 0.3386, 0.25], ["Ni", "8f", 0, 0.159, 0.1318], ["Ni", "8f", 0, 0.4806, 0.6316], ["Ga", "4a", 0, 0, 0], ["Ga", "8f", 0, 0.3311, 0.0222], ["Ge", "4c", 0, 0.7091, 0.25], ["Ge", "4c", 0, 0.9623, 0.25]], "relaxed_in": "r²SCAN", "before_relaxation": {"source": "a calculated one from the Materials Project", "space_group": "Cmcm", "cell": {"a": 3.905, "b": 12.136, "c": 11.155}, "sites": [["Ni", "4c", 0, 0.3396, 0.25], ["Ni", "8f", 0, 0.1593, 0.1319], ["Ni", "8f", 0, 0.4795, 0.6319], ["Ga", "4a", 0, 0, 0], ["Ga", "8f", 0, 0.3313, 0.0232], ["Ge", "4c", 0, 0.7107, 0.25], ["Ge", "4c", 0, 0.9626, 0.25]]}}, "notes_on_the_results": {"notes": ["The relaxed crystal is itself among the listed phases, one from the Materials Project, and the Materials Project or the COD lists a sample in its space group.", "No lower state came from starting with parallel spins."]}, "run_times": {"relaxation_and_ground_state": ["r²SCAN single point, 2 runs (20 atoms): 28 s (162 k-points, light settings) and 32 s (40 k-points, spin-polarised) on 4 vCPUs (AMD EPYC).", "r²SCAN single point, 3 runs (20 atoms): from 16 s (162 k-points, spin-polarised, light settings) to 25 s (324 k-points) on 16 vCPUs (AMD EPYC), summing to 57 s.", "r²SCAN relaxation (20 atoms, 180 k-points, 6 steps): 41 s on 16 vCPUs (Intel Xeon).", "r²SCAN single point with band energies (20 atoms, 180 k-points, bands at 147 k-points): 19 s on 16 vCPUs (AMD EPYC).", "Together these used 35 vCPU-minutes."]}}